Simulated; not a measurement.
{"material": "β-AlGaO₃/β-Al₀.₅Ga₁.₅O₃ on β-Al₀.₂₅Ga₁.₇₅O₃(−201)", "family": "junctions of β-Ga₂O₃'s alloys", "design": {"substrate": "beta-Al0.25Ga1.75O3", "face": "-201", "first": "beta-AlGaO3", "second": "beta-Al0.5Ga1.5O3"}, "junction": "β-AlGaO₃/β-Al₀.₅Ga₁.₅O₃ on β-Al₀.₂₅Ga₁.₇₅O₃(−201)", "structure": "β-gallia", "substrate": "β-Al₀.₂₅Ga₁.₇₅O₃", "face": "(−201)", "method": {"program": "dft", "version": "0.2.0 for most permittivities and relaxations of superlattices", "settings": "PAW at 520 eV. Each layer is relaxed in r²SCAN as a strained bulk crystal. Its band edges are those of a dielectric-dependent hybrid, which is PBE0 with its share of exact exchange set once to the inverse of the layer's electronic permittivity in r²SCAN. r²SCAN adds the shifts from a finer k-mesh and from spin–orbit coupling. The potentials at the atoms of an r²SCAN superlattice line up the two layers, whose middles are held while the interfaces relax, and the barriers are the mean of its two interfaces'."}, "check_against_measurements": {"summary": "The barrier for electrons was compared with 10 measured junctions of β-(Al,Ga)₂O₃ on β-Ga₂O₃ (Bhuiyan et al., 2020, 2021 and 2023; Wakabayashi et al., 2018), each a valence offset from photoemission plus measured gaps, with up to 52% Al, which was rounded to eighths. Its mean error was 0.07 eV in a value and 0.12 eV in a change between two junctions, but nine of the ten come from one laboratory and are uncertain by 0.15 to 0.2 eV, and four are on (100), which isn't offered here since its calculated value depends by up to 0.2 eV on where the alloy's cell is cut. The barrier for holes, on which the type of alignment rests, failed its check, and the face's effect, alloys with In or more Al, other substrates and the gaps are unchecked.", "properties": {"barrier for electrons": {"bar": "met", "least_change_taken_as_resolved": "0.2 eV"}}, "failed": {"barrier for holes": "an error in a change of 0.133 eV, against a bar of 0.06 and 0.125 for predicting no change"}}, "warnings": "An alloy is one small ordered cell, the interfaces are undoped, and the atoms don't vibrate. Whether a layer could be grown, or would relax its strain, separate or take another structure, is untested.", "definitions": "The barrier for electrons is the second layer's conduction edge less the first's, and that for holes is the first's valence edge less the second's. Of the four methods, the last is the result, and the only one that the check against measurements speaks of. The substrate only sets the lattice in the plane. Strain is positive under tension, against a lattice that in an alloy is interpolated linearly between calculated ones.", "barriers_from_the_first_layer_into_the_second_eV": {"r²SCAN": {"electrons": -0.457, "holes": -0.029}, "HSE06": {"electrons": -0.433, "holes": -0.047}, "dielectric-dependent hybrid": {"electrons": -0.497, "holes": -0.158}, "that hybrid with spin–orbit coupling": {"electrons": -0.497, "holes": -0.157}}, "calculated_alignment": "straddling (type I)", "layers": [{"material": "β-AlGaO₃", "is_an_ordered_model_of_an_alloy": true, "strains_along_the_cell_vectors_in_the_plane_percent": [1.42, 1.65], "principal_strains_in_the_plane_percent": [1.42, 1.65], "strain_along_the_growth_percent": -1.12, "mean_bonds_A": {"Al–O": 1.949, "Ga–O in tetrahedra": 1.851}, "electronic_permittivity_r2scan": 3.37, "share_of_exact_exchange": 0.297, "orbitals_of_the_edges_r2scan": {"valence": {"O 2p": 0.984, "Ga 3d": 0.01}, "conduction": {"O 2s": 0.308, "O 2p": 0.055, "Al 3s": 0.21, "Ga 4s": 0.423}}, "gap_eV": {"r²SCAN": 3.795, "HSE06": 4.918, "dielectric-dependent hybrid": 6.143, "that hybrid with spin–orbit coupling": 6.143}, "structure_before_relaxing_A": {"symbols": ["O", "O", "O", "O", "O", "O", "O", "O", "O", "O", "O", "O", "Al", "Al", "Al", "Al", "Ga", "Ga", "Ga", "Ga"], "cell": [[14.667511, 0.0, 0.0], [0.0, 3.023, 0.0], [3.340329, 0.0, 4.571754]], "positions": [[3.262331, 0.0, 0.992071], [10.596086, 1.5115, 0.992071], [12.982244, 0.0, 1.005786], [5.648489, 1.5115, 1.005786], [8.160273, 0.0, 1.211515], [15.494028, 1.5115, 1.211515], [9.847567, 0.0, 3.360239], [2.513812, 1.5115, 3.360239], [5.025596, 0.0, 3.565968], [12.359351, 1.5115, 3.565968], [14.745509, 0.0, 3.579683], [7.411754, 1.5115, 3.579683], [5.006996, 0.0, 0.027431], [12.340751, 1.5115, 0.027431], [13.000844, 0.0, 4.544323], [5.667089, 1.5115, 4.544323], [14.633462, 0.0, 1.760125], [7.299706, 1.5115, 1.760125], [3.374378, 0.0, 2.811629], [10.708134, 1.5115, 2.811629]]}, "structure_after_relaxing_A": {"symbols": ["O", "O", "O", "O", "O", "O", "O", "O", "O", "O", "O", "O", "Al", "Al", "Al", "Al", "Ga", "Ga", "Ga", "Ga"], "cell": [[14.667511, 0.0, 0.0], [0.0, 3.023, 0.0], [3.435719, 0.0, 4.562128]], "positions": [[3.306343, -0.0, 0.970176], [10.640098, 1.5115, 0.970176], [12.993099, -0.0, 0.953785], [5.659343, 1.5115, 0.953785], [8.232356, -0.0, 1.167395], [15.566112, 1.5115, 1.167395], [9.870874, -0.0, 3.394734], [2.537118, 1.5115, 3.394734], [5.110132, 0.0, 3.608343], [12.443887, 1.5115, 3.608343], [14.796887, 0.0, 3.591952], [7.463132, 1.5115, 3.591952], [4.98581, 0.0, 0.01459], [12.319565, 1.5115, 0.01459], [13.117421, -0.0, 4.547538], [5.783665, 1.5115, 4.547538], [14.66519, -0.0, 1.722855], [7.331434, 1.5115, 1.722855], [3.43804, -0.0, 2.839273], [10.771796, 1.5115, 2.839273]]}}, {"material": "β-Al₀.₅Ga₁.₅O₃", "is_an_ordered_model_of_an_alloy": true, "strains_along_the_cell_vectors_in_the_plane_percent": [0.47, 0.53], "principal_strains_in_the_plane_percent": [0.47, 0.53], "strain_along_the_growth_percent": -0.4, "mean_bonds_A": {"Al–O": 1.946, "Ga–O": 1.995, "Ga–O in tetrahedra": 1.846}, "electronic_permittivity_r2scan": 3.56, "share_of_exact_exchange": 0.281, "orbitals_of_the_edges_r2scan": {"valence": {"O 2p": 0.984, "Ga 3d": 0.011}, "conduction": {"O 2s": 0.306, "O 2p": 0.045, "Al 3s": 0.076, "Ga 4s": 0.561, "Ga 4p": 0.01}}, "gap_eV": {"r²SCAN": 3.309, "HSE06": 4.439, "dielectric-dependent hybrid": 5.488, "that hybrid with spin–orbit coupling": 5.489}, "structure_before_relaxing_A": {"symbols": ["O", "O", "O", "O", "O", "O", "O", "O", "O", "O", "O", "O", "Al", "Ga", "Al", "Ga", "Ga", "Ga", "Ga", "Ga"], "cell": [[14.667511, 0.0, 0.0], [0.0, 3.023, 0.0], [3.388109, 0.0, 4.637953]], "positions": [[3.272699, 0.0, 1.006436], [10.606455, 1.5115, 1.006436], [12.992756, 0.0, 1.02035], [5.659, 1.5115, 1.02035], [8.172934, 0.0, 1.229057], [15.50669, 1.5115, 1.229057], [9.882686, 0.0, 3.408895], [2.54893, 1.5115, 3.408895], [5.062864, 0.0, 3.617603], [12.39662, 1.5115, 3.617603], [14.782921, 0.0, 3.631517], [7.449165, 1.5115, 3.631517], [5.007283, 0.0, 0.027828], [12.341038, 1.5115, 0.027828], [13.048338, 0.0, 4.610125], [5.714582, 1.5115, 4.610125], [14.651857, 0.0, 1.785612], [7.318102, 1.5115, 1.785612], [3.403763, 0.0, 2.852341], [10.737519, 1.5115, 2.852341]]}, "structure_after_relaxing_A": {"symbols": ["O", "O", "O", "O", "O", "O", "O", "O", "O", "O", "O", "O", "Al", "Ga", "Al", "Ga", "Ga", "Ga", "Ga", "Ga"], "cell": [[14.667511, 0.0, 0.0], [0.0, 3.023, 0.0], [3.42364, 0.0, 4.633536]], "positions": [[3.358761, 0.0, 0.983705], [10.56439, 1.5115, 1.004663], [12.983144, -0.0, 1.029879], [5.68288, 1.5115, 0.956426], [8.214819, 0.0, 1.189489], [15.529288, 1.5115, 1.220658], [9.876333, -0.0, 3.444047], [2.561864, 1.5115, 3.412878], [5.108007, 0.0, 3.603657], [12.408271, 1.5115, 3.67711], [14.73239, -0.0, 3.649831], [7.526762, 1.5115, 3.628873], [5.031302, 0.0, 0.003253], [12.30762, 1.5115, 0.022246], [13.059849, -0.0, 4.630283], [5.783532, 1.5115, 4.61129], [14.649909, -0.0, 1.788234], [7.335854, 1.5115, 1.76239], [3.441243, 0.0, 2.845302], [10.755298, 1.5115, 2.871146]]}}], "superlattice": {"thicknesses_A": {"β-Al₀.₅Ga₁.₅O₃": 13.9, "β-AlGaO₃": 13.7}, "atoms_held": [1, 4, 7, 10, 13, 16, 19, 22, 25, 28, 31, 34, 37, 40, 43, 46, 49, 52, 55, 58, 61, 64, 67, 70, 73, 76, 79, 82, 85, 88, 91, 94, 97, 100, 103, 106, 109, 112, 115, 118], "structure_before_relaxing_A": {"symbols": ["O", "O", "O", "O", "O", "O", "O", "O", "O", "O", "O", "O", "O", "O", "O", "O", "O", "O", "O", "O", "O", "O", "O", "O", "O", "O", "O", "O", "O", "O", "O", "O", "O", "O", "O", "O", "Al", "Al", "Al", "Ga", "Ga", "Ga", "Al", "Al", "Al", "Ga", "Ga", "Ga", "Ga", "Ga", "Ga", "Ga", "Ga", "Ga", "Ga", "Ga", "Ga", "Ga", "Ga", "Ga", "O", "O", "O", "O", "O", "O", "O", "O", "O", "O", "O", "O", "O", "O", "O", "O", "O", "O", "O", "O", "O", "O", "O", "O", "O", "O", "O", "O", "O", "O", "O", "O", "O", "O", "O", "O", "Al", "Al", "Al", "Al", "Al", "Al", "Al", "Al", "Al", "Al", "Al", "Al", "Ga", "Ga", "Ga", "Ga", "Ga", "Ga", "Ga", "Ga", "Ga", "Ga", "Ga", "Ga"], "cell": [[14.667511, 0.0, 0.0], [0.0, 3.023, 0.0], [5.910566, 0.0, 27.586992]], "positions": [[3.358761, 0.0, 0.983705], [6.782401, 0.0, 5.617241], [10.206041, 0.0, 10.250777], [10.56439, 1.5115, 1.004663], [13.98803, 1.5115, 5.638199], [2.744159, 1.5115, 10.271735], [12.983144, 0.0, 1.029879], [1.739273, 0.0, 5.663415], [5.162913, 0.0, 10.296951], [5.68288, 1.5115, 0.956426], [9.10652, 1.5115, 5.589962], [12.53016, 1.5115, 10.223498], [8.214819, 0.0, 1.189489], [11.638459, 0.0, 5.823025], [15.062099, 0.0, 10.456561], [0.861777, 1.5115, 1.220658], [4.285417, 1.5115, 5.854194], [7.709057, 1.5115, 10.48773], [9.876333, 0.0, 3.444047], [13.299973, 0.0, 8.077583], [16.723613, 0.0, 12.711119], [2.561864, 1.5115, 3.412878], [5.985504, 1.5115, 8.046414], [9.409144, 1.5115, 12.67995], [5.108007, 0.0, 3.603657], [8.531647, 0.0, 8.237193], [11.955287, 0.0, 12.870729], [12.408271, 1.5115, 3.67711], [15.831911, 1.5115, 8.310646], [4.58804, 1.5115, 12.944182], [14.73239, 0.0, 3.649831], [3.488519, 0.0, 8.283367], [6.912159, 0.0, 12.916903], [7.526762, 1.5115, 3.628873], [10.950402, 1.5115, 8.262409], [14.374042, 1.5115, 12.895945], [5.031302, 0.0, 0.003253], [8.454942, 0.0, 4.636789], [11.878582, 0.0, 9.270325], [12.30762, 1.5115, 0.022246], [1.063749, 1.5115, 4.655782], [4.487389, 1.5115, 9.289318], [13.059849, 0.0, 4.630283], [16.483489, 0.0, 9.263819], [5.239618, 0.0, 13.897355], [5.783532, 1.5115, 4.61129], [9.207172, 1.5115, 9.244826], [12.630812, 1.5115, 13.878362], [14.649909, 0.0, 1.788234], [3.406038, 0.0, 6.42177], [6.829678, 0.0, 11.055306], [7.335854, 1.5115, 1.76239], [10.759494, 1.5115, 6.395926], [14.183134, 1.5115, 11.029462], [3.441243, 0.0, 2.845302], [6.864883, 0.0, 7.478838], [10.288523, 0.0, 12.112374], [10.755298, 1.5115, 2.871146], [14.178938, 1.5115, 7.504682], [2.935067, 1.5115, 12.138218], [13.577263, 0.0, 14.870784], [17.012982, 0.0, 19.432912], [5.78119, 0.0, 23.99504], [6.243507, 1.5115, 14.870784], [9.679226, 1.5115, 19.432912], [13.114945, 1.5115, 23.99504], [8.596508, 0.0, 14.854393], [12.032227, 0.0, 19.416521], [15.467946, 0.0, 23.978649], [15.930263, 1.5115, 14.854393], [4.698471, 1.5115, 19.416521], [8.13419, 1.5115, 23.978649], [3.835765, 0.0, 15.068003], [7.271484, 0.0, 19.630131], [10.707203, 0.0, 24.192259], [11.169521, 1.5115, 15.068003], [14.60524, 1.5115, 19.630131], [18.040959, 1.5115, 24.192259], [5.474283, 0.0, 17.295342], [8.910002, 0.0, 21.85747], [12.345721, 0.0, 26.419598], [12.808038, 1.5115, 17.295342], [16.243757, 1.5115, 21.85747], [19.679476, 1.5115, 26.419598], [15.381052, 0.0, 17.508951], [18.816771, 0.0, 22.071079], [7.584979, 0.0, 26.633207], [8.047296, 1.5115, 17.508951], [11.483015, 1.5115, 22.071079], [14.918734, 1.5115, 26.633207], [10.400296, 0.0, 17.49256], [13.836015, 0.0, 22.054688], [17.271734, 0.0, 26.616816], [17.734052, 1.5115, 17.49256], [6.50226, 1.5115, 22.054688], [9.937979, 1.5115, 26.616816], [15.25673, 0.0, 13.915198], [4.024938, 0.0, 18.477326], [7.460657, 0.0, 23.039454], [7.922974, 1.5115, 13.915198], [11.358693, 1.5115, 18.477326], [14.794412, 1.5115, 23.039454], [8.72083, 0.0, 18.448146], [12.156549, 0.0, 23.010274], [15.592268, 0.0, 27.572402], [16.054585, 1.5115, 18.448146], [19.490304, 1.5115, 23.010274], [8.258512, 1.5115, 27.572402], [10.268599, 0.0, 15.623463], [13.704318, 0.0, 20.185591], [17.140037, 0.0, 24.747719], [17.602354, 1.5115, 15.623463], [6.370562, 1.5115, 20.185591], [9.806281, 1.5115, 24.747719], [13.70896, 0.0, 16.739881], [17.144679, 0.0, 21.302009], [5.912887, 0.0, 25.864137], [6.375205, 1.5115, 16.739881], [9.810924, 1.5115, 21.302009], [13.246643, 1.5115, 25.864137]]}, "structure_after_relaxing_A": {"symbols": ["O", "O", "O", "O", "O", "O", "O", "O", "O", "O", "O", "O", "O", "O", "O", "O", "O", "O", "O", "O", "O", "O", "O", "O", "O", "O", "O", "O", "O", "O", "O", "O", "O", "O", "O", "O", "Al", "Al", "Al", "Ga", "Ga", "Ga", "Al", "Al", "Al", "Ga", "Ga", "Ga", "Ga", "Ga", "Ga", "Ga", "Ga", "Ga", "Ga", "Ga", "Ga", "Ga", "Ga", "Ga", "O", "O", "O", "O", "O", "O", "O", "O", "O", "O", "O", "O", "O", "O", "O", "O", "O", "O", "O", "O", "O", "O", "O", "O", "O", "O", "O", "O", "O", "O", "O", "O", "O", "O", "O", "O", "Al", "Al", "Al", "Al", "Al", "Al", "Al", "Al", "Al", "Al", "Al", "Al", "Ga", "Ga", "Ga", "Ga", "Ga", "Ga", "Ga", "Ga", "Ga", "Ga", "Ga", "Ga"], "cell": [[14.667511, 0.0, 0.0], [0.0, 3.023, 0.0], [5.910566, 0.0, 27.586992]], "positions": [[3.307954, -0.0, 0.98155], [6.782401, 0.0, 5.617241], [10.199047, -0.0, 10.260598], [10.567928, 1.5115, 1.015356], [13.98803, 1.5115, 5.638199], [2.746059, 1.5115, 10.269321], [13.004224, 0.0, 1.042269], [1.739273, 0.0, 5.663415], [5.163868, -0.0, 10.300598], [5.654031, 1.5115, 0.976648], [9.10652, 1.5115, 5.589962], [12.530074, 1.5115, 10.218314], [8.200822, -0.0, 1.194093], [11.638459, 0.0, 5.823025], [15.064194, 0.0, 10.455384], [0.915194, 1.5115, 1.203543], [4.285417, 1.5115, 5.854194], [7.704161, 1.5115, 10.478405], [9.874237, -0.0, 3.445225], [13.299973, 0.0, 8.077583], [16.737609, 0.0, 12.706515], [2.566759, 1.5115, 3.422203], [5.985504, 1.5115, 8.046414], [9.355726, 1.5115, 12.697065], [5.107052, 0.0, 3.600011], [8.531647, 0.0, 8.237193], [11.934208, -0.0, 12.858339], [12.408357, 1.5115, 3.682294], [15.831911, 1.5115, 8.310646], [4.61689, 1.5115, 12.92396], [14.739385, 0.0, 3.64001], [3.488519, 0.0, 8.283367], [6.962966, 0.0, 12.919058], [7.524862, 1.5115, 3.631287], [10.950402, 1.5115, 8.262409], [14.370504, 1.5115, 12.885252], [4.991588, -0.0, 0.031047], [8.454942, 0.0, 4.636789], [11.876002, -0.0, 9.272869], [12.315908, 1.5115, 0.035524], [1.063749, 1.5115, 4.655782], [4.489487, 1.5115, 9.288794], [13.062429, 0.0, 4.627739], [16.483489, 0.0, 9.263819], [5.279333, 0.0, 13.869561], [5.781434, 1.5115, 4.611814], [9.207172, 1.5115, 9.244826], [12.622523, 1.5115, 13.865084], [14.688641, 0.0, 1.772092], [3.406038, 0.0, 6.42177], [6.833831, 0.0, 11.056412], [7.320948, 1.5115, 1.767865], [10.759494, 1.5115, 6.395926], [14.181788, 1.5115, 11.019307], [3.437089, -0.0, 2.844196], [6.864883, 0.0, 7.478838], [10.24979, -0.0, 12.128516], [10.756643, 1.5115, 2.881301], [14.178938, 1.5115, 7.504682], [2.949973, 1.5115, 12.132743], [13.629809, 0.0, 14.873704], [17.012982, 0.0, 19.432912], [5.786381, 0.0, 23.986634], [6.239688, 1.5115, 14.859644], [9.679226, 1.5115, 19.432912], [13.112104, 1.5115, 23.997212], [8.577961, -0.0, 14.839182], [12.032227, 0.0, 19.416521], [15.465537, -0.0, 23.975496], [15.960414, 1.5115, 14.834262], [4.698471, 1.5115, 19.416521], [8.133315, 1.5115, 23.984286], [3.850091, 0.0, 15.064179], [7.271484, 0.0, 19.630131], [10.703684, -0.0, 24.192142], [11.116038, 1.5115, 15.084107], [14.60524, 1.5115, 19.630131], [18.043563, 1.5115, 24.199236], [5.477802, 0.0, 17.295458], [8.910002, 0.0, 21.85747], [12.331395, -0.0, 26.423421], [12.805435, 1.5115, 17.288364], [16.243757, 1.5115, 21.85747], [19.732959, 1.5115, 26.403494], [15.383461, 0.0, 17.512104], [18.816771, 0.0, 22.071079], [7.603525, 0.0, 26.648418], [8.048171, 1.5115, 17.503314], [11.483015, 1.5115, 22.071079], [14.888584, 1.5115, 26.653338], [10.395105, -0.0, 17.500966], [13.836015, 0.0, 22.054688], [17.219189, -0.0, 26.613896], [17.736894, 1.5115, 17.490388], [6.50226, 1.5115, 22.054688], [9.941798, 1.5115, 26.627956], [15.297329, 0.0, 13.887505], [4.024938, 0.0, 18.477326], [7.462787, 0.0, 23.03623], [7.913395, 1.5115, 13.900843], [11.358693, 1.5115, 18.477326], [14.7923, 1.5115, 23.039667], [8.718699, -0.0, 18.45137], [12.156549, 0.0, 23.010274], [15.551668, -0.0, 27.600095], [16.056697, 1.5115, 18.447933], [19.490304, 1.5115, 23.010274], [8.268092, 1.5115, 27.586757], [10.229723, -0.0, 15.638884], [13.704318, 0.0, 20.185591], [17.134736, -0.0, 24.746085], [17.617767, 1.5115, 15.618475], [6.370562, 1.5115, 20.185591], [9.80744, 1.5115, 24.758292], [13.714262, 0.0, 16.741515], [17.144679, 0.0, 21.302009], [5.951763, 0.0, 25.848716], [6.374046, 1.5115, 16.729308], [9.810924, 1.5115, 21.302009], [13.23123, 1.5115, 25.869125]]}}, "run_times": ["r²SCAN relaxation of a strained layer in the DFT code, 2 runs (20 atoms): 35 to 76 s each on 16 vCPUs (AMD EPYC, Intel Xeon).", "r²SCAN bands and permittivity of a strained layer in the DFT code, 2 runs (20 atoms): 119 to 259 s each on 16 vCPUs (AMD EPYC, Intel Xeon).", "r²SCAN, HSE06, dielectric-dependent hybrid and spin–orbit levels of a strained layer in the DFT code, 2 runs (20 atoms): 42 to 60 s each on 16 vCPUs (AMD EPYC, Intel Xeon).", "r²SCAN relaxation of the superlattice (120 atoms): 52 s on 16 vCPUs (Intel Xeon)."]}